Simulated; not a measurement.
{"formula": "Hf3Pd12Ag", "space_group": "P4/mmm", "property": "electric field gradients and quadrupole couplings", "method": {"name": "r²SCAN", "program": "our DFT code", "known_error": "In our tests on 74 crystals, 83 quadrupole couplings of various elements lay typically 10% from the measured ones, and within 25% four times in five, though small ones can be far off."}, "notes": ["The gradients are for atoms at rest. Vzz is the tensor's principal value of largest size. A coupling is the size of eQVzz/h, for the isotope's tabulated quadrupole moment Q (Stone, IAEA, INDC(NDS)-0833, 2021). A site's number counts its element's sites in the structure's order.", "Spin–orbit coupling is left out, which can move the gradients at and beside Hf. In our tests it moved some heavy elements' by next to nothing, and Bi's in Bi₂Se₃ by over half."], "caution": "Some of these results are doubtful; see the notes after them.", "structure": {"cell": {"a": 3.973, "c": 15.956}, "sites": [["Hf", "1a", 0, 0, 0], ["Hf", "2g", 0, 0, 0.254], ["Pd", "1c", 0.5, 0.5, 0], ["Pd", "1d", 0.5, 0.5, 0.5], ["Pd", "2h", 0.5, 0.5, 0.2474], ["Pd", "4i", 0, 0.5, 0.1239], ["Pd", "4i", 0, 0.5, 0.3714], ["Ag", "1b", 0, 0, 0.5]], "relaxed_in": "r²SCAN", "starting_structure": "a guess, made by putting other elements into another crystal's structure, and relaxing or resizing it with learned potentials"}, "values": {"sites": {"Hf1": {"Vzz_1e21_V_per_m2": -1.54, "asymmetry": 0.0, "Vzz_axis": "along c", "isotope": "177Hf", "quadrupole_coupling_size_MHz": 126, "highest_NQR_line_MHz": 26.9}, "Hf2": {"Vzz_1e21_V_per_m2": -0.53, "asymmetry": 0.0, "Vzz_axis": "along c", "isotope": "177Hf", "quadrupole_coupling_size_MHz": 42.9, "highest_NQR_line_MHz": 9.2}, "Pd1": {"Vzz_1e21_V_per_m2": -9.07, "asymmetry": 0.0, "isotope": "105Pd", "quadrupole_coupling_size_MHz": 145, "highest_NQR_line_MHz": 43.4}, "Pd2": {"Vzz_1e21_V_per_m2": null}, "Pd3": {"Vzz_1e21_V_per_m2": -9.9, "asymmetry": 0.0, "isotope": "105Pd", "quadrupole_coupling_size_MHz": 158, "highest_NQR_line_MHz": 47.4}, "Pd4": {"Vzz_1e21_V_per_m2": -9.13, "asymmetry": 0.09, "isotope": "105Pd", "quadrupole_coupling_size_MHz": 146, "highest_NQR_line_MHz": 43.6}, "Pd5": {"Vzz_1e21_V_per_m2": -5.85, "asymmetry": 0.43, "isotope": "105Pd", "quadrupole_coupling_size_MHz": 93.3, "highest_NQR_line_MHz": 27.1}, "Ag": {"Vzz_1e21_V_per_m2": 1.52, "asymmetry": 0.0}}}, "ground_state": {"method": "r²SCAN", "program": "our DFT code", "energy_above_hull_meV_per_atom": 0, "magnetic_order": "none"}, "notes_on_the_results": {"notes": ["In 10²¹ V/m², Vzz comes out as −0.17 (asymmetry 0.00) at Pd2. That isn't given as a value, since it changes much with the k-points.", "At Hf1, a coarser mesh of k-points changes the gradient by 8%.", "The gradient at Pd1, Pd3, Pd4 and Pd5 is what is left of large parts that cancel. In our repeats of gradients over 0.3 × 10²¹ V/m² that passed our other checks, our DFT code's and VASP's sizes differed by over a quarter at 3 of 36 sites of Pd and 12 of 55 of Pt.", "At Pd1, Pd3, Pd4, Pd5 and Ag, a coarser mesh of k-points may change the gradient by up to a quarter, or by 0.04 × 10²¹ V/m² where it is small."]}, "run_times": {"this_property": ["Our DFT code, r²SCAN single point with electric field gradients (16 atoms, 768 k-points): 39 s on 16 vCPUs (Intel Xeon).", "Our DFT code, r²SCAN single point with electric field gradients (16 atoms, 392 k-points): 45 s on 4 vCPUs (Intel Xeon).", "Together these used 13 vCPU-minutes."]}}